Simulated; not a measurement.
{"reaction": "[In(H₂O)₆]³⁺ + C₂H₃N₃ ⇌ [In(C₂H₃N₃)(H₂O)₅]³⁺ + H₂O", "what": "Binding of C₂H₃N₃, to give In(III) with 1 × 1,2,4-triazole, at a net charge of +3", "ligand": {"name": "1,2,4-triazole", "as_a_neutral_molecule": "C₂H₃N₃", "SMILES_without_its_movable_protons,_and_with_its_donors_numbered": "c1[n:3]c[n-:1][n:2]1"}, "about": "An equilibrium in water at 25 °C and infinite dilution, of the sort that decides what wet etches, cleans and polishes dissolve and keep in solution. A complex here has one central atom, and is given in its lowest form found, with whatever number of bound waters that has. Ions and ligands are crossed to fill series, so many of these species would really precipitate, polymerise or react further, or form too slowly to be seen, and none of that is considered.", "series": ["Binding of C₂H₃N₃, to give M(III) with 1 × 1,2,4-triazole, at a net charge of +3", "Binding of L, with a charge of 0, to give In(III) with 1 × L, at a net charge of +3", "Binding of C₂H₃N₃, to give In(III) with n × 1,2,4-triazole, at a net charge of +3"], "method": {"solvent": "There are two models of the water, both inside a continuum. The fuller one gives each solute 12 explicit outer waters, beyond any that are bound to its centre. The other has no outer waters. The continuum has no hydrogen bonds, and hydrates small or highly charged ions too weakly, so without outer waters a reaction that neutralises charge is often too favourable by many powers of ten.", "structures": "The learned potential OrbMol-v2, with a cheap continuum and corrections from DFT, searched the number of bound waters, the donors, the protons' places, the shape and the conformation. The lowest forms were then relaxed in B3LYP-D4 by PySCF, in C-PCM water with SMD's radii, with def2-SVP on H to F, def2-TZVP on heavier atoms (less the main groups' f functions), and diffuse functions on N, chalcogens and halogens. They were ranked by their free energy in ωB97M-V, the main method, less 8 kJ/mol for each bound water, which is our estimate of its gain from outer waters. The lowest was given outer waters, as were any close second and any likely form with one or two more bound waters, which may last only among outer ones. The lowest of those was then taken, by that method and the potential's vibrations, or by DFT's own where those were in doubt. It's used in every method. The model with no outer waters uses the form from which that cluster was begun, which needn't be its own lowest. Except under its clusters, a species is described below as it is with no outer waters.", "outer_waters": "The learned potential searched about 250 arrangements of the outer waters on that form, and B3LYP-D4 relaxed the whole of the likeliest cluster in which the solute keeps its protons and ligands. Its vibrations are from one-sided differences of DFT's forces, less the potential's estimate of their anharmonic error. A solute X has the chemical potential of X(H₂O)₁₂, less that of (H₂O)₁₂ at a twelfth of the liquid's concentration. One minimum so stands for the liquid's many arrangements. Bound waters may come off as it relaxes, which leaves more than 12 outer ones, and those further ones are subtracted at water's own chemical potential. The solute's conformation isn't searched again among the waters, so it may keep an inner hydrogen bond that they would really open. A free ligand, or an ion with only water's ligands, usually has the mean of two or three independent searches. Any CCSD(T) value with outer waters is ωB97M-V's, plus what CCSD(T) changes in the reaction without them, in which each proton is for this counted as H₃O⁺ less H₂O. There is none if a species has another form among the waters.", "free_energies": "All methods share the terms for nuclear motion: a rigid rotor with B3LYP-D4's unscaled harmonic vibrations, from differences of its forces, with Grimme's free-rotor entropy for modes under about 100 cm⁻¹. Small imaginary wavenumbers, which waters' nearly free turns often give, count as real. The terms include the spin's multiplicity and the symmetry number, which for a complex and its clusters is that of its donors on the nearest ideal polyhedron, halved if it's chiral and its ligand isn't. A linear complex has the whole molecule's, if that is larger. Other forms, conformers and orbital degeneracy aren't counted. Solutes are at 1 mol/L, and water is the pure liquid.", "energies": "Final energies are single points by PySCF, in the def2-TZVPD basis with density fitting, in SMD's continuum of water at 25 °C, with SMD18's radii for Br and I and at least 2 Å for each metal. Elements past Kr have def2's scalar-relativistic core potentials, and there is no other relativity, no spin–orbit coupling and no counterpoise correction. The second continuum is C-PCM, with 1.2 times the van der Waals radii (1.32 Å for H, and at least 2.4 Å for metals) and no surface tensions. The values in a vacuum are on the same structures. There most ions with two or more negative charges don't bind their last electrons, which only the basis holds in. CCSD(T) is a composite estimate of its basis limit in a vacuum, with ωB97M-V's solvation energy added: Hartree–Fock in quadruple zeta, MP2's correlation extrapolated from triple and quadruple zeta (both by PySCF), and Psi4's DLPNO-CCSD(T) less its local MP2 in triple zeta, with its normal cut-offs, but for a tight one on pairs and looser ones on triples. The bases are jun-cc-pV(n+d)Z for H, B to F and Al to Cl, cc-pwCVnZ for the d block, and aug-cc-pwCVnZ less its highest diffuse shell for the heavier p block, with core potentials from Cu on. The d block's outer cores and the heavier p block's d shells are correlated, and other cores are frozen. On 14 small reactions of ours, the local approximation was 0.014 eV (0.6% of their mean size) from canonical CCSD(T) on average, and at most 0.04 eV (3%), and bound every complex a little too weakly.", "water": "With outer waters, a water molecule's chemical potential is the step from (H₂O)₁₂ to (H₂O)₁₃, by the means of about 16 searches of each. Without them, it's that of one molecule in the continuum, at 55.34 mol/L.", "properties": "Charges, spins and Wiberg's bond orders are of ωB97M-V's orbitals in SMD, in intrinsic atomic orbitals that are built on the free atoms' Hartree–Fock orbitals. The frontier levels are that calculation's too, where the lowest empty one is often a diffuse state, and the dipole is about the centre of mass.", "tests": "Of 464 species that were searched again with twice the starts, 13 came out over 14 kJ/mol lower with outer waters, which is 2.5 powers of ten in a constant, and 13 as much higher. The largest fall was 25 kJ/mol. Of 925 searches of outer waters on ions that had several, 1 ended over 25 kJ/mol above their middle one, or the lower of two. Such a stray is left out, but wouldn't be noticed in a complex with a ligand, which nearly always has only one. In 189 reactions with no outer waters, ωB97M-V/def2-QZVPPD was 2.9 kJ/mol from the main method on average (4.2% of their free energies' mean size). In 189 reactions with no outer waters, ωB97M-V by Psi4 was 0.9 kJ/mol from the main method on average (1.3% of their free energies' mean size).", "runs": "The runs below include those on rival forms, whose warnings needn't apply to the forms that are used."}, "doubts": ["Some of these results are doubtful; see the notes after them."], "results": [{"model": "with 12 outer waters", "equation": "[In(H₂O)₆]³⁺ + C₂H₃N₃ ⇌ [In(C₂H₃N₃)(H₂O)₅]³⁺ + H₂O", "known_error": "Against 553 binding constants that were measured, or follow from measured constants, ωB97M-V's values with 12 outer waters were 2.5 powers of ten off on average (50% of their mean size), with a mean error of +1.8. The other methods' average misses were: PBE0-D3(BJ) 3.3, r²SCAN-D4 2.9, CCSD(T) 2.5 (on 131). Between like-charged cases that differ only in the ion or the ligand, the 2741 changes were off by 67% of their measured mean size, and 92% of the 1754 of a power of ten or more had the right sign. Within one oxidation state, the 2708 changes were off by 67% of their measured mean size, and 92% of the 1736 of a power of ten or more had the right sign. The check of ωB97M-V, whose marks were 2 powers of ten, 50% and 85%, was missed. For the 270 with a ligand that we class, like this one, as binding by one donor, the mean error was +0.3, with a standard deviation of 1.9. For the 17 with this ion, the mean error was +0.4, with a standard deviation of 2.4. Too few have this case's charges or this ligand to give an error for those.", "scatter": "Independent searches of one solute's outer waters scatter by about 6 kJ/mol, which here is a standard deviation of about 1.4 in the value.", "log₁₀ K of binding": {"ωB97M-V": 2.1, "PBE0-D3(BJ)": 2.2, "r²SCAN-D4": 1.7, "CCSD(T)": 2.3}, "agreement": "The 4 methods agree in sign, and span 0.6, or 29% of ωB97M-V's value. They share the structures and the model of the water, whose errors aren't in that spread."}, {"model": "with no outer waters", "equation": "[In(H₂O)₆]³⁺ + C₂H₃N₃ ⇌ [In(C₂H₃N₃)(H₂O)₅]³⁺ + H₂O", "known_error": "Against 553 binding constants that were measured, or follow from measured constants, ωB97M-V's values with no outer waters were 9.3 powers of ten off on average (185% of their mean size), with a mean error of +9.3. The other methods' average misses were: PBE0-D3(BJ) 10.0, r²SCAN-D4 10.1, LC-ωPBE-D3(BJ) 10.4, CCSD(T) 9.1 (on 188). Between like-charged cases that differ only in the ion or the ligand, the 2741 changes were off by 121% of their measured mean size, and 93% of the 1754 of a power of ten or more had the right sign. Within one oxidation state, the 2708 changes were off by 120% of their measured mean size, and 93% of the 1736 of a power of ten or more had the right sign. The check of ωB97M-V, whose marks were 2 powers of ten, 50% and 85%, was missed. For the 270 with a ligand that we class, like this one, as binding by one donor, the mean error was +6.9, with a standard deviation of 5.1. For the 17 with this ion, the mean error was +11.2, with a standard deviation of 5.1. Too few have this case's charges or this ligand to give an error for those.", "log₁₀ K of binding": {"ωB97M-V": 1.5, "PBE0-D3(BJ)": 2.1, "r²SCAN-D4": 1.3, "LC-ωPBE-D3(BJ)": 2.5, "CCSD(T)": 1.7}, "agreement": "The 5 methods agree in sign, and span 1.2, or 80% of ωB97M-V's value. They share the structures and the model of the water, whose errors aren't in that spread.", "in_another_continuum": {"ωB97M-V in C-PCM": 5.0}}], "free_energy's_parts_kJ_per_mol": {"ωB97M-V energy in a vacuum": -236.6, "ωB97M-V SMD solvation": 207.1, "B3LYP-D4 nuclear motion, with spin and symmetry": 21.0, "total with no outer waters": -8.5, "ωB97M-V change to the model with outer waters": -3.3, "total with 12 outer waters": -11.8}, "species": [{"species": "[In(H₂O)₆]³⁺", "spin": "singlet", "coordination_number": 6, "shape": "octahedral", "bonds_to_the_centre": [{"donor": "H₂O", "B3LYP-D4_lengths_Å": [2.191, 2.192, 2.193, 2.193, 2.197, 2.199], "ωB97M-V_bond_orders": [0.33, 0.33, 0.33, 0.33, 0.33, 0.33]}], "ωB97M-V_charges_e": {"In": 1.79, "H₂O, on average": 0.2}, "most_positive_proton": {"on": "O", "ωB97M-V_charge_e": 0.451, "B3LYP-D4_bond_length_Å": 0.974}, "ωB97M-V_levels_eV": {"highest filled": -13.05, "lowest empty": -0.287}, "ωB97M-V_dipole_D": 6.04, "ωB97M-V_SMD_solvation_energy_kJ_per_mol": -1974.4, "CCSD_T1_diagnostic": 0.0109, "B3LYP-D4_zero_point_energy_kJ_per_mol": 389.9, "symmetry_number": 24, "searched": {"relaxations by the learned potential": 264, "constitutions ranked by DFT": 9, "forms that DFT began to relax": 6}, "other_forms": [{"form": "[In(H₂O)₇]³⁺", "spin": "singlet", "shape": "capped trigonal prismatic", "donors": {"H₂O": 7}, "free_energy_above_it_with_no_outer_waters_kJ_per_mol": {"ωB97M-V": 15.3, "PBE0-D3(BJ)": 21.7, "r²SCAN-D4": 11.4, "LC-ωPBE-D3(BJ)": 23.9}}, {"form": "[In(H₂O)₈]³⁺", "spin": "singlet", "shape": "square antiprismatic", "donors": {"H₂O": 8}, "free_energy_above_it_with_no_outer_waters_kJ_per_mol": {"ωB97M-V": 23.5, "PBE0-D3(BJ)": 35.5, "r²SCAN-D4": 18.6, "LC-ωPBE-D3(BJ)": 40.1}}], "forms_compared_with_outer_waters": {"about": "Each is from its own search, and as DFT left it. Their free energies are by ωB97M-V and the learned potential's vibrations, and are unsure by about 10 kJ/mol. ", "forms": [{"form": "[In(H₂O)₆]³⁺", "spin": "singlet", "shape": "octahedral", "donors": {"H₂O": 6}, "free_energy_kJ_per_mol": 0}, {"form": "[In(H₂O)₈]³⁺", "spin": "singlet", "shape": "dodecahedral", "donors": {"H₂O": 8}}]}, "its_clusters_with_outer_waters": [{"hydrogen_bonds_given_to_the_outer_waters": 12, "hydrogen_bonds_taken_from_them": 3, "ωB97M-V_charge_on_them_e": 0.91, "B3LYP-D4_bonds_to_the_centre_Å": {"H₂O": [2.196, 2.199, 2.2, 2.203, 2.204, 2.215]}, "ωB97M-V_chemical_potential_less_that_with_no_outer_waters_kJ_per_mol": -68.6}, {"hydrogen_bonds_given_to_the_outer_waters": 12, "hydrogen_bonds_taken_from_them": 2, "ωB97M-V_charge_on_them_e": 0.98, "B3LYP-D4_bonds_to_the_centre_Å": {"H₂O": [2.168, 2.185, 2.198, 2.198, 2.219, 2.233]}, "ωB97M-V_chemical_potential_less_that_with_no_outer_waters_kJ_per_mol": -74.7}]}, {"species": "C₂H₃N₃", "spin": "singlet", "the_ligands'_movable_protons_are_on": {"ring N (like atom 1)": 1}, "most_positive_proton": {"on": "N", "ωB97M-V_charge_e": 0.378, "B3LYP-D4_bond_length_Å": 1.02}, "ωB97M-V_most_negative_donor's_charge_e": -0.51, "ωB97M-V_levels_eV": {"highest filled": -10.079, "lowest empty": 1.347}, "ωB97M-V_dipole_D": 4.02, "ωB97M-V_SMD_solvation_energy_kJ_per_mol": -46.5, "CCSD_T1_diagnostic": 0.0138, "B3LYP-D4_zero_point_energy_kJ_per_mol": 157.5, "symmetry_number": 1, "searched": {"relaxations by the learned potential": 132, "constitutions ranked by DFT": 2, "forms that DFT began to relax": 2}, "its_clusters_with_outer_waters": [{"hydrogen_bonds_given_to_the_outer_waters": 1, "hydrogen_bonds_taken_from_them": 3, "ωB97M-V_charge_on_them_e": -0.1, "ωB97M-V_chemical_potential_less_that_with_no_outer_waters_kJ_per_mol": 20.5}, {"hydrogen_bonds_given_to_the_outer_waters": 1, "hydrogen_bonds_taken_from_them": 3, "ωB97M-V_charge_on_them_e": -0.1, "ωB97M-V_chemical_potential_less_that_with_no_outer_waters_kJ_per_mol": 21.4}, {"hydrogen_bonds_given_to_the_outer_waters": 1, "hydrogen_bonds_taken_from_them": 2, "ωB97M-V_charge_on_them_e": -0.1, "ωB97M-V_chemical_potential_less_that_with_no_outer_waters_kJ_per_mol": 20.8}]}, {"species": "[In(C₂H₃N₃)(H₂O)₅]³⁺", "spin": "singlet", "coordination_number": 6, "shape": "octahedral", "opposite_each_other": ["H₂O and H₂O", "H₂O and H₂O", "H₂O and ring N (like atom 1) of C₂H₃N₃"], "bonds_to_the_centre": [{"donor": "ring N (like atom 1) of C₂H₃N₃", "B3LYP-D4_lengths_Å": [2.194], "ωB97M-V_bond_orders": [0.41]}, {"donor": "H₂O", "B3LYP-D4_lengths_Å": [2.203, 2.206, 2.207, 2.22, 2.22], "ωB97M-V_bond_orders": [0.32, 0.32, 0.32, 0.32, 0.31]}], "ωB97M-V_charges_e": {"In": 1.71, "C₂H₃N₃": 0.35, "H₂O, on average": 0.19}, "the_ligands'_movable_protons_are_on": {"ring N (like atom 3)": 1}, "most_positive_proton": {"on": "O", "ωB97M-V_charge_e": 0.449, "B3LYP-D4_bond_length_Å": 0.974}, "ωB97M-V_levels_eV": {"highest filled": -11.059, "lowest empty": -0.117}, "ωB97M-V_dipole_D": 6.02, "ωB97M-V_SMD_solvation_energy_kJ_per_mol": -1783.0, "CCSD_T1_diagnostic": 0.0126, "B3LYP-D4_zero_point_energy_kJ_per_mol": 490.2, "symmetry_number": 4, "searched": {"relaxations by the learned potential": 528, "constitutions ranked by DFT": 48, "forms that DFT began to relax": 10}, "other_forms": [{"form": "[In(C₂H₃N₃)(H₂O)₆]³⁺", "spin": "singlet", "shape": "pentagonal bipyramidal", "donors": {"ring N (like atom 3) of C₂H₃N₃": 1, "H₂O": 6}, "the_ligands'_movable_protons_are_on": {"ring N (like atom 1)": 1}, "free_energy_above_it_with_no_outer_waters_kJ_per_mol": {"ωB97M-V": 8.4, "PBE0-D3(BJ)": 14.9, "r²SCAN-D4": 7.3, "LC-ωPBE-D3(BJ)": 15.8}}], "B3LYP-D4_harmonic_wavenumbers_cm⁻¹": "47i 53 58 69 88 96 102 109 116 126 132 139 142 151 165 211 228 313 336 348 372 375 389 481 488 498 515 623 634 657 674 681 695 708 716 811 894 917 980 994 1081 1120 1167 1232 1352 1443 1544 1571 1578 1581 1584 1586 1596 3289 3295 3455 3566 3713 3715 3717 3719 3762 3787 3788 3790 3791", "B3LYP-D4_atoms_Å": "In 0.000 0.000 0.000; C 1.878 2.553 -0.657; N 3.124 2.971 -0.368; C 3.682 2.023 0.436; N 2.825 1.054 0.639; N 1.692 1.395 -0.052; H 1.159 3.080 -1.281; H 4.692 2.080 0.837; O 0.699 -1.030 -1.839; O -1.556 -1.559 0.112; O -1.275 1.258 -1.283; O -0.998 0.997 1.697; O 1.317 -1.116 1.396; H 3.563 3.836 -0.691; H 0.138 -1.767 -2.141; H 1.605 -1.382 -1.790; H -1.308 -2.421 -0.268; H -1.889 -1.742 1.009; H -1.157 1.107 -2.238; H -2.231 1.183 -1.113; H -0.804 0.618 2.573; H -1.968 1.061 1.638; H 2.179 -0.633 1.391; H 1.507 -2.036 1.142", "forms_compared_with_outer_waters": {"about": "Each is from its own search, and as DFT left it. Their free energies are by ωB97M-V and the learned potential's vibrations, and are unsure by about 10 kJ/mol. ", "forms": [{"form": "[In(C₂H₃N₃)(H₂O)₅]³⁺", "spin": "singlet", "shape": "octahedral", "donors": {"ring N (like atom 1) of C₂H₃N₃": 1, "H₂O": 5}, "the_ligands'_movable_protons_are_on": {"ring N (like atom 3)": 1}, "free_energy_kJ_per_mol": 0}, {"form": "[In(C₂H₃N₃)(H₂O)₆]³⁺", "spin": "singlet", "shape": "pentagonal bipyramidal", "donors": {"ring N (like atom 3) of C₂H₃N₃": 1, "H₂O": 6}, "the_ligands'_movable_protons_are_on": {"ring N (like atom 1)": 1}, "free_energy_kJ_per_mol": 8}]}, "its_clusters_with_outer_waters": [{"hydrogen_bonds_given_to_the_outer_waters": 10, "hydrogen_bonds_taken_from_them": 1, "ωB97M-V_charge_on_them_e": 0.84, "B3LYP-D4_bonds_to_the_centre_Å": {"ring N (like atom 1) of C₂H₃N₃": [2.218], "H₂O": [2.163, 2.188, 2.209, 2.231, 2.237]}, "ωB97M-V_chemical_potential_less_that_with_no_outer_waters_kJ_per_mol": -63.1}], "the_first_cluster's_B3LYP-D4_atoms_Å": "In 0.000 0.000 0.000; C 1.716 2.760 -0.083; N 2.888 3.240 0.372; C 3.470 2.225 1.065; N 2.701 1.162 1.044; N 1.595 1.508 0.317; H 0.994 3.314 -0.679; H 4.436 2.300 1.561; O 0.961 -0.658 -1.853; O -1.409 -1.632 0.185; O -1.219 1.323 -1.283; O -1.195 0.951 1.634; O 1.271 -1.160 1.421; H 3.272 4.205 0.221; H 0.362 -0.494 -2.627; H 1.291 -1.606 -1.927; H -1.132 -2.594 0.113; H -2.283 -1.546 -0.286; H -1.273 0.962 -2.207; H -2.143 1.363 -0.918; H -1.125 0.380 2.448; H -2.138 0.975 1.354; H 2.104 -0.646 1.525; H 1.506 -2.098 1.144; O -2.708 -5.763 1.174; H -2.355 -6.398 1.818; H -3.355 -5.242 1.675; O -0.980 0.008 -3.609; H -0.883 0.364 -4.505; H -1.579 -0.781 -3.671; O -3.724 -1.428 -1.130; H -4.376 -2.091 -0.858; H -3.391 -1.720 -2.017; O -0.512 -0.719 3.608; H -1.104 -1.468 3.777; H 0.177 -1.067 3.005; O 1.721 -3.624 0.615; H 2.205 -4.245 1.179; H 0.801 -3.984 0.509; O -0.648 -4.107 -2.744; H -0.603 -4.897 -3.304; H 0.286 -3.789 -2.644; O 4.129 -3.439 -3.492; H 3.989 -3.748 -4.402; H 4.637 -2.618 -3.588; O -0.813 -4.188 -0.008; H -1.489 -4.769 0.420; H -0.856 -4.344 -0.980; O -2.495 -2.215 -3.428; H -3.009 -2.532 -4.186; H -1.839 -2.932 -3.224; O -3.511 1.053 0.074; H -4.290 1.629 0.058; H -3.780 0.203 -0.343; O 1.803 -3.127 -2.088; H 2.647 -3.234 -2.591; H 1.974 -3.414 -1.162; O 3.846 5.787 -0.065; H 4.704 5.810 -0.518; H 3.983 6.303 0.746"}], "notes_on_the_results": {"doubts": ["[In(C₂H₃N₃)(H₂O)₅]³⁺: In a cluster with outer waters: It has an imaginary wavenumber of 117i cm⁻¹, which was counted as real, so it may not be a minimum."]}, "run_times": ["a search by a learned potential (OrbMol-v2, with a cheap continuum), with single points by B3LYP-D4 in C-PCM water in PySCF, 4 runs (3 to 27 atoms): 18 to 668 s each on 8 vCPUs (AMD EPYC).", "relaxation of the likeliest forms by B3LYP-D4 in C-PCM water, in PySCF, 3 runs (19 to 27 atoms): 99 to 899 s each on 8 vCPUs (AMD EPYC, Intel Xeon).", "a search by a learned potential (OrbMol-v2, with a cheap continuum), with single points and forces by B3LYP-D4 in C-PCM water in PySCF, 3 runs (25 to 30 atoms): 411 to 841 s each on 8 vCPUs (AMD EPYC).", "relaxation of the likeliest forms by B3LYP-D4 in C-PCM water, in PySCF, 2 runs (3 to 8 atoms): 17 to 44 s each on 4 vCPUs (AMD EPYC).", "vibrations by B3LYP-D4 in C-PCM water, in PySCF, 2 runs (3 to 8 atoms): 5 to 62 s each on 4 vCPUs (AMD EPYC).", "def2-TZVPD single points in PySCF, in four functionals in SMD water, and in ωB97M-V also in C-PCM and a vacuum, 10 runs (3 to 27 atoms): 11 to 1,331 s each on 4 vCPUs (AMD EPYC, Intel Xeon).", "vibrations by B3LYP-D4 in C-PCM water, in PySCF, 5 runs (19 to 27 atoms): 238 to 1,068 s each on 16 vCPUs (AMD EPYC, Intel Xeon).", "a search of outer waters by a learned potential (OrbMol-v2, with a cheap continuum), 9 runs (44 to 63 atoms): 694 to 1,613 s each on 32 vCPUs (AMD EPYC, Intel Xeon).", "relaxation with outer waters by B3LYP-D4 in C-PCM water, in PySCF, 8 runs (44 to 61 atoms): 395 to 1,228 s each on 16 vCPUs (AMD EPYC, Intel Xeon).", "def2-TZVPD single points in PySCF, in three functionals in SMD water, 5 runs (44 to 55 atoms): 509 to 1,727 s each on 16 vCPUs (AMD EPYC).", "def2-TZVPD single points in PySCF, in three functionals in SMD water, 4 runs (60 to 63 atoms): 846 to 1,030 s each on 32 vCPUs (AMD EPYC, Intel Xeon).", "vibrations with outer waters by B3LYP-D4 in C-PCM water, in PySCF, 10 runs (44 to 60 atoms): 1,163 to 2,172 s each on 32 vCPUs (AMD EPYC, Intel Xeon).", "relaxation of the likeliest forms by B3LYP-D4 in C-PCM water, in PySCF (30 atoms): 372 s on 16 vCPUs (AMD EPYC).", "def2-TZVPD single points in PySCF, in four functionals in SMD water, and in ωB97M-V also in C-PCM and a vacuum (30 atoms): 863 s on 8 vCPUs (AMD EPYC).", "relaxation with outer waters by B3LYP-D4 in C-PCM water, in PySCF (63 atoms): 977 s on 32 vCPUs (AMD EPYC)."]}